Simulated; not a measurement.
{"formula": "BaCaZnTe3", "space_group": "Cmcm", "property": "Seebeck coefficient against doping and temperature", "of": {"carriers": "electrons"}, "method": {"name": "Boltzmann equation at a constant relaxation time, on r²SCAN's bands with spin–orbit coupling and without rVV10", "program": "The DFT code and BoltzTraP2 26.3.1", "known_error": "In our only tests with gaps over 1 eV in r²SCAN, on three oxides and TiCoSb, whose gaps reach 2.2 eV, it fell short of all 14 measured coefficients, typically by a third. Our checks add no k-points between the lines that a note describes, so a value can occasionally be off by several times what they show, above all where many bands cross near an edge, as in a supercell."}, "notes": ["Each mass is that of one parabolic band with as many electrons and the same conductivity or Seebeck coefficient.", "The values without an axis are for grains of all orientations side by side.", "While one sign of carrier conducts, the coefficient depends on how the relaxation time changes with energy, and not on its length. The second set of values has scattering in proportion to the density of states, which in doped crystals missed measurements by more, nearly always falling short, and sometimes had the wrong sign.", "Doping only moves the Fermi level in the static crystal's bands, which is crude at 10²¹ per cm³. Phonon drag and polarons are left out, and whether the crystal can be so doped or so heated isn't calculated.", "The remaining notes are on the crystal's structure and ground state.", "The gap in r²SCAN+rVV10 is typically 20 to 30% too narrow, by our tests.", "With spin–orbit coupling a gap in r²SCAN+rVV10 is usually too narrow, so it needn't be nearer the real one than the gap without."], "structure": {"cell": {"a": 4.499, "b": 14.931, "c": 11.73}, "sites": [["Ba", "4c", 0, 0.2498, 0.25], ["Ca", "4a", 0, 0, 0], ["Zn", "4c", 0, 0.5374, 0.25], ["Te", "4c", 0, 0.9302, 0.25], ["Te", "8f", 0, 0.36, 0.5671]], "relaxed_in": "r²SCAN+rVV10", "starting_structure": "a calculated one from the Open Quantum Materials Database"}, "values": {"net_doping_per_cm3": [1e+18, 1e+19, 1e+20, 1e+21], "seebeck_coefficient_microvolt_per_K": {"300 K": [-392, -203, -65, null], "600 K": [-487, -292, -126, null], "900 K": [-550, -354, -177, null]}, "seebeck_coefficient_with_scattering_by_density_of_states_microvolt_per_K": {"300 K": [-345, -160, -35, null], "600 K": [-431, -237, -71, null], "900 K": [-482, -286, -107, null]}, "seebeck_coefficient_by_axis_microvolt_per_K": {"a": {"300 K": [-393, -204, -68, null], "600 K": [-491, -297, -132, null], "900 K": [-558, -362, -185, null]}, "b": {"300 K": [-391, -201, -60, null], "600 K": [-480, -284, -114, null], "900 K": [-536, -340, -160, null]}, "c": {"300 K": [-390, -200, -61, null], "600 K": [-479, -283, -112, null], "900 K": [-533, -336, -155, null]}}, "conductivity_over_relaxation_time_1e18_per_ohm_m_s": {"300 K": [0.073, 0.73, 6.7, null], "600 K": [0.07, 0.69, 6.5, null], "900 K": [0.065, 0.65, 6.2, null]}, "conductivity_over_relaxation_time_by_axis_1e18_per_ohm_m_s": {"a": {"300 K": [0.14, 1.4, 13, null], "600 K": [0.14, 1.4, 13, null], "900 K": [0.13, 1.3, 13, null]}, "b": {"300 K": [0.042, 0.42, 3.7, null], "600 K": [0.039, 0.39, 3.4, null], "900 K": [0.035, 0.34, 3.1, null]}, "c": {"300 K": [0.036, 0.36, 3.1, null], "600 K": [0.033, 0.33, 2.9, null], "900 K": [0.029, 0.29, 2.6, null]}}, "undoped_seebeck_coefficient_microvolt_per_K": {"900 K": -289}, "undoped_seebeck_coefficient_with_scattering_by_density_of_states_microvolt_per_K": {"900 K": -555}, "undoped_seebeck_coefficient_by_axis_microvolt_per_K": {"a": {"900 K": -492}, "b": {"900 K": -80}, "c": {"900 K": null}}, "undoped_conductivity_over_relaxation_time_1e18_per_ohm_m_s": {"900 K": 0.00064}, "undoped_conductivity_over_relaxation_time_by_axis_1e18_per_ohm_m_s": {"a": {"900 K": 0.0011}, "b": {"900 K": 0.0004}, "c": {"900 K": 0.00039}}, "undoped_carriers_of_each_sign_per_cm3": {"900 K": 6500000000000000.0}, "fermi_level_above_the_conduction_band_bottom_eV": {"300 K": [-0.05, 0.02, 0.16, null], "600 K": [-0.16, -0.04, 0.14, null], "900 K": [-0.3, -0.11, 0.11, null]}, "conductivity_mass_in_electron_masses": {"300 K": [0.38, 0.39, 0.42, null], "600 K": [0.4, 0.41, 0.43, null], "900 K": [0.43, 0.43, 0.46, null]}, "seebeck_mass_in_electron_masses": {"300 K": [0.45, 0.46, 0.48, null], "600 K": [0.48, 0.48, 0.52, null], "900 K": [0.52, 0.52, 0.56, null]}, "highest_power_factor_over_relaxation_time_1e10_W_per_m_K2_s": {"300 K": 4.1, "600 K": 12, "900 K": 23}, "doping_at_that_power_factor_per_cm3": {"300 K": 5e+20, "600 K": 4e+20, "900 K": 4e+20}, "seebeck_coefficient_at_that_power_factor_microvolt_per_K": {"300 K": -40, "600 K": -73, "900 K": -106}, "with_a_coefficient_of_at_least_100_microvolt_per_K": {"highest_power_factor_over_relaxation_time_1e10_W_per_m_K2_s": {"300 K": 3.4, "600 K": 11}, "doping_at_that_power_factor_per_cm3": {"300 K": 3e+19, "600 K": 2e+20}, "seebeck_coefficient_at_that_power_factor_microvolt_per_K": {"300 K": -134, "600 K": -101}}, "gap_of_these_bands_eV": 1.43}, "ground_state": {"method": "r²SCAN+rVV10", "program": "dft", "energy_above_hull_meV_per_atom": 18, "magnetic_order": "none"}, "notes_on_the_results": {"notes": ["The bands have a gap of 1.43 eV, against a gap of 1.68 eV without spin–orbit coupling.", "Within 0.3 eV of their bottom, the conduction bands have minima at the zone-boundary point k = (0, 1, 0) (one valley). Here k is in the reciprocal axes of the conventional cell. Valleys with a barrier of under 15 meV between them count as one. Where two bands cross, the interpolation can make the crossing look like a valley.", "The sums count the calculated bands' states within 1.2 eV of the band edges, with BoltzTraP2's limit on the Fermi function's argument (fd._FD_XMAX) set to 60. For the second set, our script finds the mean squared velocity at each energy in bins of 0.005 meV, on up to eight randomly shifted k-meshes.", "BoltzTraP2 interpolated the bands from 219 k-points that symmetry leaves distinct, and misses further points near the edges by about 1 meV. The crystal's lattice planes lie up to 11.7 Å apart, so each k-point near a band edge was put on a line of 12 across the zone, at right angles to those planes. As a check, the sums were repeated with lines of half as many, and with a Fourier series that is smoother from one line to the next, each time with other random shifts. That changes the given tables of Seebeck coefficients and conductivities by 2% or less, with a coefficient's size taken as at least 86 μV/K and at most 500. Any that it changes by over 5%, or doesn't give, is null, as is an axis's coefficient wherever its conductivity is. So is any mass or power factor that rests on one, or itself changes by over 10%, or whose best doping isn't settled.", "The undoped values hang on the gap, and the coefficient above all on the assumption that electrons and holes have the same relaxation time. At 900 K they hold only for a perfect crystal, since a real one's defects can outnumber so few carriers. At 300 and 600 K so few carriers cross the gap that they aren't given.", "A Seebeck coefficient is also null where the Fermi level would lie over 0.5 eV beyond the gap, which wasn't calculated.", "The highest power factor is sought among the dopings of 10¹⁷ to 10²¹ per cm³ that give the coefficient the carriers' own sign, and leave the Fermi level within 0.5 eV of the gap. At 300 and 600 K its coefficient is under 100 μV/K in size, so the carriers' own conduction of heat would leave a poor thermoelectric."]}, "run_times": {"this_property": ["r²SCAN single point, 2 runs (12 atoms): 14 s (24 k-points) and 20 s (120 k-points) on 4 vCPUs (AMD EPYC).", "r²SCAN single point with band energies (12 atoms, 24 k-points, bands at 49 k-points): 10 s on 16 vCPUs (AMD EPYC).", "r²SCAN single point with band energies (12 atoms, 24 k-points, bands at 8 k-points): 13 s on 4 vCPUs (AMD EPYC).", "r²SCAN+SOC single point with band energies, 3 runs (12 atoms, 24 k-points): from 26 s (bands at 28 k-points) to 80 s (bands at 66 k-points) on 16 vCPUs (Intel Xeon), summing to 2.6 min.", "r²SCAN+SOC single point with band energies (12 atoms, 24 k-points, bands at 115 k-points): 3.9 min on 16 vCPUs (Intel Xeon).", "BoltzTraP2, band interpolation and Boltzmann transport, 3 runs (12 atoms, 11 bands): from 19 s to 21 s (both of those: 219 irreducible k-points) on 4 vCPUs (AMD EPYC), summing to 59 s.", "BoltzTraP2, band interpolation and search for valleys (12 atoms, 11 bands, 110 irreducible k-points): 3 s on 4 vCPUs (AMD EPYC).", "Together these used 1.9 vCPU-hours."]}}